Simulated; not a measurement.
{"stack_from_the_bottom_up": "W(110) | TaSi2(0001)", "subject": "The electrical resistance and the adhesion of a clean, sharp join of two conductors, as at the floor of a via in a chip's wiring.", "series": ["Sharp joins with W(110) (what changes is the other conductor, and with it the match of the lattices)", "Sharp joins with TaSi2(0001) (what changes is the other conductor, and with it the match of the lattices)"], "method": {"structure": "Plane-wave PAW r²SCAN in our DFT code, at 0 K, with a smooth cutoff centred on 450 eV and no spin–orbit coupling. The slab has 115 atoms and 79 Å², with vacuum beyond it and a dipole correction. Its crystals share one plane lattice, at which each bulk was relaxed along the normal. Each lead's outer planes keep that bulk's spacing, and the upper ones move as one block. The rest was relaxed with 12 k-points in the plane and 0.2 eV of Gaussian smearing, without spin.", "search": "The learned potentials PET-MAD-XS and PET-MAD proposed forms, in 360 relaxations and short anneals. Those varied each crystal's translation and twin, and the number of each lead's atoms at its face (by whole formula units), which come from or go to its bulk. 2 of 2 independent searches ended within 0.01 J/m² of PET-MAD's lowest. r²SCAN relaxed 3 forms, and the lowest that kept both leads' crystals whole is given. The faces, their terminations and orientation, and the repeat were chosen, and not searched. The interfaces were kept sharp, so mixing and reaction weren't tried.", "resistance": "Landauer transmission at zero bias between two semi-infinite perfect crystals, from plane-wave PAW DFT in our DFT code, in r²SCAN, PBEsol, LAK (the meta-GGA of Lebeda, Aschebrock and Kümmel) and PBEsol+SOC (with spin–orbit coupling), all on one structure. The junction's potential comes from a slab of 278 atoms, with about 15 Å or more of each crystal, k-points that span 38 Å or more, a Gaussian smearing of 0.1 eV and no search for lower electronic states. Each crystal's potential comes from a bulk run of its own. The plane waves fade out smoothly around 330 eV in r²SCAN, 330 eV in PBEsol, 570 eV in LAK and 330 eV in PBEsol+SOC. The conductance per area, G, is averaged over the electrons' energies at 300 K, with the atoms at rest, and is summed over 62 inequivalent k-points in r²SCAN, on a fixed mesh of 12×10. With G₁ and G₂ the perfect crystals' ballistic conductances, the specific resistance is 1/G − (1/G₁ + 1/G₂)/2, a formula that takes the arriving electrons' directions to be randomised. 1 fΩ m² is 10⁻¹⁵ Ω m².", "adhesion": "The work of adhesion parts two materials. A bare lead is left with a perfect, pure face, for which any atoms come from or go to its bulk. Each half keeps the stack's plane lattice, and was shaken and relaxed by r²SCAN, with no search for reconstructions. The energies are single points with 22 k-points and 0.15 eV of smearing, extrapolated to none, each with a search for lower electronic states, which tries other magnetic orders in r²SCAN only. PBEsol and RPBE use r²SCAN's structures, scaled evenly to their own mean volume of the two leads."}, "checks_and_errors": {"resistance": "This method missed its lab check. On sharp joins of 27 pairs of elemental metals, the main method differed from the resistances measured in cold, mostly sputtered multilayers by a factor of 1.8 on average, with 16 too high, and several off by over threefold. A magnet counted by a quarter of the sum of its two spins' resistances. Without the 4 pairs that mix most in those samples the mean factor was 1.6. Where two pairs' measurements differ by over 75%, it ordered them rightly 83% of the time. Through a layer of h-BN it was many orders of magnitude under the one measurement, whose transferred sheet may not have been in clean contact. We found no usable measurement for a conducting liner, a residue or a compound's join. As a second code, SIESTA with TBtrans repeated 88 of our smaller junctions in PBEsol, on the same structures and by the same formula. Of those, 53 had a liner or residue, and 81 were drawn at random. It gave no result on 2 more. It hadn't finished 2 more. Our DFT code's whole resistance differed from SIESTA's by a median 1.9%, and by at most 17%.", "adhesion": "Works of adhesion missed our lab check, on 12 similar pairs, nearly all with Cu. Clean cells at 0 K differed from the measurements, most of which were made hot, by 99% of their size on average (10 too high).", "our_tests_of_these_stacks": "In 12 stacks, longer leads with refined k-points moved the resistance by under 4%, but by 9% through graphene. In eight, denser k-points moved the work by under 1%. Relaxing 4 Å more of each lead moved the work by up to 3%, and the resistance by up to 4% in six joins and by 5, 9 and 21% through three crystalline films. In 12 joins drawn at random, a search of twice the effort from another seed found a form over 0.01 J/m² lower once, by 0.02 J/m². Another orientation can change both values far more. ", "limits": "A real join is often rough, mixed or contaminated. A small repeat has no widely spaced misfit dislocations, and fixes the crystals' orientation and strain."}, "layers_in_r²SCAN": {"lower W": {"crystal": "bcc", "surface_cells": 11, "principal_strains_in_the_plane_percent": [1.9, -1.3], "strain_along_the_normal_percent": -0.3}, "upper TaSi2": {"crystal": "C40", "surface_cells": 4, "principal_strains_in_the_plane_percent": [1.3, -1.9], "strain_along_the_normal_percent": 0.1, "least_angle_between_its_closest_rows_and_those_of_the_crystal_below_deg": 11}, "atoms_added_to_the_lower_and_the_upper_lead's_perfect_face": [0, 0]}, "resistance": {"by_method": {"r²SCAN": {"specific_resistance_fOhm_m2": 2.99, "conductance_per_fOhm_m2": 0.1972, "perfect_crystal's_ballistic_conductance_per_fOhm_m2": {"lower W": 0.799, "upper TaSi2": 0.344}, "percent_of_channels_reflected": {"lower W": 75.3, "upper TaSi2": 42.6}, "percent_that_must_reflect_for_want_of_a_channel_at_the_same_wavevector_of_this_cell": {"lower W": 57.0, "upper TaSi2": 0.0}, "change_in_the_resistance_on_every_other_k_point_percent": 0.1}, "PBEsol": {"specific_resistance_fOhm_m2": 2.83, "conductance_per_fOhm_m2": 0.2074, "perfect_crystal's_ballistic_conductance_per_fOhm_m2": {"lower W": 0.874, "upper TaSi2": 0.351}, "percent_of_channels_reflected": {"lower W": 76.3, "upper TaSi2": 41.0}, "percent_that_must_reflect_for_want_of_a_channel_at_the_same_wavevector_of_this_cell": {"lower W": 60.0, "upper TaSi2": 1.0}, "change_in_the_resistance_on_every_other_k_point_percent": 0.0}, "LAK": {"specific_resistance_fOhm_m2": 3.27, "conductance_per_fOhm_m2": 0.1829, "perfect_crystal's_ballistic_conductance_per_fOhm_m2": {"lower W": 0.696, "upper TaSi2": 0.338}, "percent_of_channels_reflected": {"lower W": 73.7, "upper TaSi2": 45.9}, "percent_that_must_reflect_for_want_of_a_channel_at_the_same_wavevector_of_this_cell": {"lower W": 51.0, "upper TaSi2": 0.0}, "change_in_the_resistance_on_every_other_k_point_percent": -0.2}, "PBEsol+SOC": {"specific_resistance_fOhm_m2": 3.09, "conductance_per_fOhm_m2": 0.191, "perfect_crystal's_ballistic_conductance_per_fOhm_m2": {"lower W": 0.744, "upper TaSi2": 0.34}, "percent_of_channels_reflected": {"lower W": 74.3, "upper TaSi2": 43.8}, "percent_that_must_reflect_for_want_of_a_channel_at_the_same_wavevector_of_this_cell": {"lower W": 55.0, "upper TaSi2": 0.0}, "change_in_the_resistance_on_every_other_k_point_percent": 0.4}}, "range_across_methods_as_percent_of_their_mean": 14.6, "what_it_adds_to_a_via_of_10_by_10_nm_in_r²SCAN_ohm": 29.9, "specific_resistance_if_the_join_scattered_every_electron_at_random_from_r²SCAN's_leads_fOhm_m2": 2.08}, "adhesion": {"lower W | upper TaSi2": {"work_of_adhesion_J_m2": {"r²SCAN": 4.64, "PBEsol": 4.86, "RPBE": 4.04}, "work_functions_of_the_parted_faces_in_r²SCAN_eV": {"lower half": 4.8, "upper half": 4.2}}}, "with_copper_for_comparison": {"Cu(111) | W(110)": {"specific_resistance_fOhm_m2": {"r²SCAN": 3.02, "PBEsol": 2.52, "LAK": 4.1, "PBEsol+SOC": 2.96}, "work_of_adhesion_J_m2": {"r²SCAN": 3.84, "PBEsol": 4.06, "RPBE": 3.1}}, "Cu(111) | TaSi2(0001)": {"specific_resistance_fOhm_m2": {"r²SCAN": 3.17, "PBEsol": 3.18, "LAK": 3.18, "PBEsol+SOC": 3.11}, "work_of_adhesion_J_m2": {"r²SCAN": 2.81, "PBEsol": 3.08, "RPBE": 2.2}}}, "bonds_and_charges_in_r²SCAN": {"lower W | upper TaSi2": {"spacing_of_the_two_first_layers_A": 2.3, "their_ranges_of_heights_A": [0.13, 0.29], "pairs_of_the_two_materials": {"W-Si": {"shortest_A": 2.47, "within_3.07_A": {"per_nm2": 22.9, "mean_A": 2.7}}, "W-Ta": {"shortest_A": 2.67, "within_3.48_A": {"per_nm2": 17.8, "mean_A": 3.08}}}, "atoms_at_the_interface": {"lower W": {"W": {"atoms": 11, "mean_bader_charge_e": 0.02}}, "upper TaSi2": {"Ta": {"atoms": 4, "mean_bader_charge_e": 0.87}, "Si": {"atoms": 8, "mean_bader_charge_e": -0.48}}}}, "the leads' deeper relaxed planes": {"lower W": {"W": {"atoms": 22, "mean_bader_charge_e": 0.01}}, "upper TaSi2": {"Ta": {"atoms": 8, "mean_bader_charge_e": 0.94}, "Si": {"atoms": 16, "mean_bader_charge_e": -0.47}}}, "net_bader_charge_e_per_nm2": {"lower W": 0.5, "upper TaSi2": -0.5}}, "structure": {"about": "The relaxed slab. Its first 22 atoms and its next 24 are perfect crystal, which the lower and the upper lead continue.", "cell_A": [[8.2533, 0.0, 0.0], [0.3049, 9.5203, 0.0], [0.0, 0.0, 34.0]], "atoms_A": [["W", 6.058, 1.731, 8.735], ["W", 6.891, 4.327, 8.735], ["W", 7.725, 6.924, 8.735], ["W", 0.0, 0.0, 8.735], ["W", 0.833, 2.596, 8.735], ["W", 1.667, 5.193, 8.735], ["W", 2.5, 7.789, 8.735], ["W", 3.029, 0.865, 8.735], ["W", 3.862, 3.462, 8.735], ["W", 4.696, 6.058, 8.735], ["W", 5.529, 8.655, 8.735], ["W", 7.572, 2.164, 6.5], ["W", 0.152, 4.76, 6.5], ["W", 0.986, 7.357, 6.5], ["W", 1.514, 0.433, 6.5], ["W", 2.348, 3.029, 6.5], ["W", 3.181, 5.626, 6.5], ["W", 4.015, 8.222, 6.5], ["W", 4.543, 1.298, 6.5], ["W", 5.377, 3.895, 6.5], ["W", 6.21, 6.491, 6.5], ["W", 7.044, 9.088, 6.5], ["Ta", 4.127, -0.006, 24.357], ["Ta", 4.28, 4.754, 24.357], ["Ta", 0.229, 7.134, 24.357], ["Ta", 0.077, 2.374, 24.357], ["Si", 2.801, 2.432, 24.354], ["Si", 2.953, 7.192, 24.354], ["Si", 6.851, 0.052, 24.354], ["Si", 7.004, 4.812, 24.354], ["Si", 5.758, 7.076, 24.354], ["Si", 5.606, 2.316, 24.354], ["Si", 1.556, 4.696, 24.354], ["Si", 1.708, 9.456, 24.354], ["Ta", 2.102, 1.184, 26.53], ["Ta", 2.254, 5.944, 26.53], ["Ta", 6.457, 8.324, 26.53], ["Ta", 6.305, 3.564, 26.53], ["Si", 3.639, 8.314, 26.536], ["Si", 3.486, 3.554, 26.536], ["Si", 7.689, 5.934, 26.536], ["Si", 7.537, 1.174, 26.536], ["Si", 4.921, 1.193, 26.536], ["Si", 5.073, 5.954, 26.536], ["Si", 1.023, 8.334, 26.536], ["Si", 0.87, 3.573, 26.536], ["W", 1.517, 0.507, 15.431], ["W", 2.292, 3.107, 15.504], ["W", 3.189, 5.647, 15.371], ["W", 4.056, 8.214, 15.442], ["W", 4.501, 1.307, 15.442], ["W", 5.37, 3.874, 15.371], ["W", 6.266, 6.413, 15.504], ["W", 7.041, 9.014, 15.433], ["W", 7.458, 2.089, 15.382], ["W", 0.153, 4.76, 15.5], ["W", 1.101, 7.432, 15.384], ["W", 3.031, 0.878, 13.216], ["W", 3.848, 3.47, 13.192], ["W", 4.71, 6.05, 13.192], ["W", 5.527, 8.642, 13.217], ["W", 6.044, 1.711, 13.178], ["W", 6.892, 4.323, 13.2], ["W", 7.737, 6.912, 13.218], ["W", 0.0, 0.0, 13.197], ["W", 0.821, 2.608, 13.217], ["W", 1.666, 5.197, 13.2], ["W", 2.514, 7.809, 13.178], ["W", 4.541, 1.295, 10.974], ["W", 5.375, 3.893, 10.97], ["W", 6.215, 6.488, 10.977], ["W", 7.047, 9.078, 10.977], ["W", 7.572, 2.162, 10.975], ["W", 0.152, 4.76, 10.973], ["W", 0.987, 7.358, 10.975], ["W", 1.511, 0.442, 10.977], ["W", 2.343, 3.032, 10.977], ["W", 3.183, 5.628, 10.97], ["W", 4.017, 8.225, 10.974], ["Ta", 4.129, -0.005, 17.855], ["Ta", 4.279, 4.755, 17.804], ["Ta", 8.324, 7.147, 17.831], ["Ta", 0.234, 2.36, 17.83], ["Si", 2.967, 2.293, 17.764], ["Si", 2.857, 7.142, 17.565], ["Si", 6.961, 0.118, 17.819], ["Si", 6.98, 4.715, 17.59], ["Si", 5.591, 7.214, 17.769], ["Si", 5.707, 2.366, 17.562], ["Si", 1.577, 4.793, 17.593], ["Si", 1.596, 9.387, 17.811], ["Ta", 2.11, 1.177, 19.973], ["Ta", 2.249, 5.932, 19.895], ["Ta", 6.449, 8.33, 19.976], ["Ta", 6.311, 3.576, 19.895], ["Si", 3.593, 8.307, 19.973], ["Si", 3.489, 3.547, 19.953], ["Si", 7.667, 5.913, 19.95], ["Si", 7.551, 1.209, 19.986], ["Si", 4.967, 1.202, 19.974], ["Si", 5.071, 5.959, 19.954], ["Si", 1.009, 8.299, 19.985], ["Si", 0.892, 3.595, 19.949], ["Ta", 4.357, 7.123, 22.166], ["Ta", 4.202, 2.385, 22.166], ["Ta", 0.153, 4.753, 22.163], ["Ta", 0.0, -0.006, 22.167], ["Si", 3.023, 9.458, 22.17], ["Si", 2.867, 4.714, 22.152], ["Si", 7.071, 7.078, 22.168], ["Si", 6.919, 2.344, 22.163], ["Si", 5.536, 0.05, 22.17], ["Si", 5.692, 4.793, 22.152], ["Si", 1.64, 7.164, 22.163], ["Si", 1.488, 2.429, 22.167]]}, "run_times": ["r²SCAN relaxation of a bulk crystal, in our DFT code (1 atoms): 5 s on 8 vCPUs (AMD EPYC).", "r²SCAN relaxation of a bulk crystal, in our DFT code (9 atoms): 10 s on 16 vCPUs (AMD EPYC).", "r²SCAN relaxation of the bulk crystals on their common plane lattice, in our DFT code (9 atoms): 129 s on 16 vCPUs (Intel Xeon).", "search for the stack's forms with the learned potentials PET-MAD-XS and PET-MAD, 2 runs (115 atoms): 488 to 524 s each on 16 vCPUs (AMD EPYC).", "r²SCAN relaxation of the stack, in our DFT code, 3 runs (114 to 115 atoms): 465 to 1,017 s each on 16 vCPUs (AMD EPYC, Intel Xeon).", "r²SCAN single point of a strained bulk crystal, in our DFT code (1 atoms): 33 s on 16 vCPUs (Intel Xeon).", "r²SCAN single point, in our DFT code (115 atoms): 1,503 s on 32 vCPUs (Intel Xeon).", "r²SCAN relaxation of one of the parted halves, in our DFT code, 2 runs (55 to 60 atoms): 52 to 333 s each on 16 vCPUs (AMD EPYC, Intel Xeon).", "r²SCAN single point, in our DFT code, 2 runs (55 to 60 atoms): 702 to 1,950 s each on 16 vCPUs (AMD EPYC, Intel Xeon).", "PBEsol relaxation of a bulk crystal, in our DFT code (1 atoms): 4 s on 8 vCPUs (AMD EPYC).", "PBEsol relaxation of a bulk crystal, in our DFT code (9 atoms): 11 s on 16 vCPUs (AMD EPYC).", "PBEsol single point, in our DFT code, 2 runs (55 to 60 atoms): 387 to 533 s each on 16 vCPUs (AMD EPYC, Intel Xeon).", "RPBE relaxation of a bulk crystal, in our DFT code (1 atoms): 5 s on 8 vCPUs (AMD EPYC).", "RPBE relaxation of a bulk crystal, in our DFT code (9 atoms): 15 s on 16 vCPUs (AMD EPYC).", "RPBE single point, in our DFT code, 2 runs (55 to 60 atoms): 633 to 963 s each on 16 vCPUs (Intel Xeon).", "PBEsol single point, in our DFT code (115 atoms): 38 s on one H100.", "RPBE single point, in our DFT code (115 atoms): 30 s on one H100.", "r²SCAN transmission in our DFT code (278 atoms): 130 s on one H100.", "PBEsol transmission in our DFT code (278 atoms): 137 s on one H100.", "LAK transmission in our DFT code (278 atoms): 170 s on one H100.", "PBEsol+SOC transmission in our DFT code (278 atoms): 733 s on one H100."]}